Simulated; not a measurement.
{"formula": "Y2Cl3", "space_group": "C2/m", "property": "infrared spectrum", "method": {"name": "r²SCAN+rVV10, from the harmonic vibrations at Γ and the Born charges, with the response to a field in r²SCAN", "program": "dft", "known_error": "In our tests of r²SCAN on 200 measured infrared and Raman lines of 41 crystals, half of the frequencies were within 1.6% and nine in ten within 7%, soft ones worst, but no intensity was compared with a measurement."}, "notes": ["By symmetry, the optical modes are 10Ag + 5Bg, seen in Raman spectra alone; and 4Au + 8Bu, seen in infrared spectra alone.", "Only a few kinds of bond are examined in naming a mode's motion, so it may also stretch others.", "The lines are at their harmonic, transverse frequencies. Stability away from Γ wasn't calculated. Intensities are areas, averaged over directions and for a mole of the formula as it's written. A relative one has the largest as 100, and is null where symmetry forbids the line. Brackets give the direction of the field that is absorbed. Only the main shares of the kinetic energy are given."], "caution": "Some of these results are doubtful; see the notes after them.", "structure": {"cell": {"a": 15.031, "b": 3.829, "c": 10.038, "beta": 117.7}, "sites": [["Y", "4i", 0.0894, 0, 0.4481], ["Y", "4i", 0.3629, 0, 0.2067], ["Cl", "4i", 0.1581, 0, 0.0111], ["Cl", "4i", 0.2701, 0, 0.3824], ["Cl", "4i", 0.4508, 0, 0.7684]], "relaxed_in": "r²SCAN+rVV10", "starting_structure": "a calculated one from the Materials Project"}, "values": {"infrared_active_lines": 12, "strongest_line_cm-1": 189, "its_intensity_km_per_mol": 157, "total_intensity_km_per_mol": 795, "highest_polar_longitudinal_frequency_cm-1": 269, "lines": [{"frequency_cm-1": 88, "symmetry": "Bg", "relative_intensity": null, "raman_active": true, "kinetic_energy": "Y 67%, Cl 33%"}, {"frequency_cm-1": 95, "symmetry": "Ag", "relative_intensity": null, "raman_active": true, "kinetic_energy": "Y 73%, Cl 27%"}, {"frequency_cm-1": 96, "symmetry": "Au (∥ b)", "relative_intensity": 0, "raman_active": false, "kinetic_energy": "Cl 54%, Y 46%"}, {"frequency_cm-1": 97, "symmetry": "Bg", "relative_intensity": null, "raman_active": true, "kinetic_energy": "Y 81%, Cl 19%"}, {"frequency_cm-1": 105, "symmetry": "Bu (⊥ b)", "relative_intensity": 18, "raman_active": false, "kinetic_energy": "Y 68%, Cl 32%"}, {"frequency_cm-1": 110, "symmetry": "Ag", "relative_intensity": null, "raman_active": true, "kinetic_energy": "Cl 51%, Y 49%"}, {"frequency_cm-1": 132, "symmetry": "Ag", "relative_intensity": null, "raman_active": true, "kinetic_energy": "Y 65%, Cl 35%"}, {"frequency_cm-1": 132, "symmetry": "Bu (⊥ b)", "relative_intensity": 19, "raman_active": false, "kinetic_energy": "Y 69%, Cl 31%"}, {"frequency_cm-1": 144, "symmetry": "Au (∥ b)", "relative_intensity": 53, "raman_active": false, "kinetic_energy": "Cl 57%, Y 43%"}, {"frequency_cm-1": 158, "symmetry": "Ag", "relative_intensity": null, "raman_active": true, "kinetic_energy": "Y 71%, Cl 29%"}, {"frequency_cm-1": 159, "symmetry": "Bg", "relative_intensity": null, "raman_active": true, "kinetic_energy": "Cl 83%, Y 17%"}, {"frequency_cm-1": 170, "symmetry": "Au (∥ b)", "relative_intensity": 8, "raman_active": false, "kinetic_energy": "Cl 97%"}, {"frequency_cm-1": 170, "symmetry": "Bg", "relative_intensity": null, "raman_active": true, "kinetic_energy": "Cl 99%"}, {"frequency_cm-1": 174, "symmetry": "Bu (⊥ b)", "relative_intensity": 34, "raman_active": false, "kinetic_energy": "Cl 85%, Y 15%", "motion": "stretches Y–Cl"}, {"frequency_cm-1": 186, "symmetry": "Ag", "relative_intensity": null, "raman_active": true, "kinetic_energy": "Cl 83%, Y 17%"}, {"frequency_cm-1": 189, "symmetry": "Bu (⊥ b)", "relative_intensity": 100, "raman_active": false, "kinetic_energy": "Cl 73%, Y 27%", "motion": "stretches Y–Cl"}, {"frequency_cm-1": 201, "symmetry": "Ag", "relative_intensity": null, "raman_active": true, "kinetic_energy": "Cl 77%, Y 23%"}, {"frequency_cm-1": 203, "symmetry": "Au (∥ b)", "relative_intensity": 61, "raman_active": false, "kinetic_energy": "Cl 55%, Y 45%", "motion": "stretches Y–Cl"}, {"frequency_cm-1": 209, "symmetry": "Bu (⊥ b)", "relative_intensity": 64, "raman_active": false, "kinetic_energy": "Cl 80%, Y 20%", "motion": "stretches Y–Cl"}, {"frequency_cm-1": 215, "symmetry": "Bg", "relative_intensity": null, "raman_active": true, "kinetic_energy": "Cl 66%, Y 34%", "motion": "stretches Y–Cl"}, {"frequency_cm-1": 221, "symmetry": "Bu (⊥ b)", "relative_intensity": 49, "raman_active": false, "kinetic_energy": "Cl 96%", "motion": "stretches Y–Cl"}, {"frequency_cm-1": 230, "symmetry": "Ag", "relative_intensity": null, "raman_active": true, "kinetic_energy": "Cl 70%, Y 30%", "motion": "stretches Y–Cl"}, {"frequency_cm-1": 235, "symmetry": "Ag", "relative_intensity": null, "raman_active": true, "kinetic_energy": "Cl 74%, Y 26%", "motion": "stretches Y–Cl"}, {"frequency_cm-1": 239, "symmetry": "Bu (⊥ b)", "relative_intensity": 83, "raman_active": false, "kinetic_energy": "Cl 62%, Y 38%", "motion": "stretches Y–Cl"}, {"frequency_cm-1": 248, "symmetry": "Ag", "relative_intensity": null, "raman_active": true, "kinetic_energy": "Cl 85%", "motion": "stretches Y–Cl"}, {"frequency_cm-1": 257, "symmetry": "Bu (⊥ b)", "relative_intensity": 16, "raman_active": false, "kinetic_energy": "Cl 66%, Y 34%", "motion": "stretches Y–Cl"}, {"frequency_cm-1": 267, "symmetry": "Ag", "relative_intensity": null, "raman_active": true, "kinetic_energy": "Cl 68%, Y 32%", "motion": "stretches Y–Cl"}]}, "ground_state": {"method": "r²SCAN+rVV10", "program": "dft", "energy_above_hull_meV_per_atom": 0, "magnetic_order": "none"}, "notes_on_the_results": {"notes": ["The second strongest line, at 239 cm⁻¹, is 83% as strong as the strongest, so a small error could make them change places.", "The Born charges, as means over directions and each element's atoms, are 1.90 for Y and −1.27 for Cl. A line's dipole needn't follow from the mean Born charges, since their principal values run from 0.52 to 3.68 for Y and from −2.67 to −0.59 for Cl.", "The remaining notes are on the crystal's structure and ground state.", "At its size, the gap in r²SCAN+rVV10 is typically 20 to 40% too narrow, by our tests, and can be under half the real one."]}, "run_times": {"this_property": ["r²SCAN+rVV10 finite-difference Γ-point phonons with their ground state (10 atoms, 96 k-points): 73 s on 16 vCPUs (AMD EPYC).", "r²SCAN DFPT permittivity and Born charges with their ground state (10 atoms, 96 k-points, further k-points of its own for the field's response): 16 s on 16 vCPUs (AMD EPYC).", "Together these used 24 vCPU-minutes."]}}